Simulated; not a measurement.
{"formula": "TaFeGe", "space_group": "Pnma", "property": "a calculation that gave no result", "of": {"calculation": "a search for hops in a learned potential", "settings": {"ion": "Fe", "by": "vacancy"}}, "method": {"name": "a search for hops in a learned potential, for the crystal as relaxed in r²SCAN", "program": "UPET 0.3.1, and the DFT code"}, "notes": ["The remaining notes are on the crystal's structure and ground state.", "r²SCAN can give a metal moments that are too large, or that the real one lacks, and can choose the wrong order."], "structure": {"cell": {"a": 6.413, "b": 3.565, "c": 7.626}, "sites": [["Ta", "4c", 0.0378, 0.25, 0.1627], ["Fe", "4c", 0.1351, 0.25, 0.5615], ["Ge", "4c", 0.2634, 0.25, 0.8643]], "relaxed_in": "r²SCAN", "starting_structure": "a calculated one from the Materials Project"}, "ground_state": {"method": "r²SCAN", "program": "dft", "energy_above_hull_meV_per_atom": 0, "magnetic_order": "antiferromagnetic"}, "notes_on_the_results": {"notes": ["No barrier is given for Fe by vacancies in all three directions, since the lowest path that was found between Fe's own sites needs a hop of 5.59 Å, while Ge's lie 2.42 Å from them, so that a cycle of jumps through those, which isn't tried, may be lower. So DFT had no sound path to calculate. The search ran in the learned potential PET-OMat, in a supercell of 48 atoms that repeats every 9.6 Å, with the crystal's lattice held. The vacancy and its saddles were then relaxed again in a cell of 288 atoms (16.5 Å), whose energies are given. Energies are counted from the vacancy's lowest form. The lowest hops are one of 2.66 Å, with its saddle at 2.06 eV; one of 3.57 Å along b, at 3.14 eV; one of 5.59 Å, at 4.14 eV; one of 4.31 Å in the ac plane, at 4.30 eV; one of 4.46 Å along ⟨122⟩, at 4.35 eV. Of 7 candidate hops, all were followed to a saddle. As the potential relaxes them, without DFT, the hops that it followed to a saddle cross the crystal in all three directions at 4.14 eV, which fails a check and may be far off. That figure doesn't count as a value. Every barrier, place, length and energy here, but the perfect crystal's, comes from structures that the learned potential relaxed and DFT didn't. For such a defect a potential can be much farther from DFT than for a simple ion in a salt. In the supercell the potential has 2.00 eV for the saddle that limits its own easiest path, and on the same structures, with no atom moved, a second potential, MACE-MPA-0, has 1.67 eV."]}, "run_times": {"this_calculation": ["The learned potential PET-OMat, relaxations and nudged elastic bands for a vacancy's hops, then single points of the smaller cell in MACE-MPA-0 (47 atoms, at least 7 paths, minima and saddles relaxed again with 287 atoms): 46 min on 16 vCPUs (AMD EPYC)."]}}